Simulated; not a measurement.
{"material": "amorphous Ge₃₆S₅₀Te₁₄", "nominal_atomic_percent": {"Ge": 36.0, "S": 50.0, "Te": 14.0}, "how_its_cells_were_made": "A learned potential (a NEP) cooled 6 melts of about 100 atoms (starting temperature 1200 K) at 0.7 K/ps, under 0.3 GPa, and another, PET-MAD, annealed them. VASP, in r²SCAN+rVV10 without spin, then relaxed each glass's atoms and volume at 0 K. The melts were cooled under a load, which was chosen to bring six trial glasses near their measured densities. So fast a quench leaves more disorder than a real glass has, and the composition may really crystallise or unmix.", "cell": "Number 6 of 6. One cell's values scatter about the glass's.", "atoms_in_the_cell": {"Ge": 36, "S": 50, "Te": 14}, "structure": {"method": "A learned potential's quench, last relaxed in r²SCAN+rVV10 by our DFT code.", "cubic_cell_side_angstrom": 14.259, "positions_angstrom": {"Ge": [[7.67, 1.99, 11.69], [3.96, 8.84, 4.4], [1.39, 11.51, 0.48], [14.12, 12.92, 8.08], [12.4, 5.44, 5.42], [7.42, 6.03, 5.11], [10.47, 4.17, 6.39], [1.17, 4.26, 8.72], [12.69, 13.38, 11.75], [10.2, 3.38, 13.6], [3.63, 14.01, 4.82], [13.33, 13.7, 1.95], [12.42, 6.05, 13.33], [4.02, 5.48, 3.93], [9.44, 6.72, 8.26], [6.13, 1.93, 5.32], [3.9, 1.81, 11.35], [11.08, 12.66, 6.61], [6.49, 7.77, 2.38], [1.55, 0.82, 13.99], [8.56, 11.37, 12.18], [8.41, 12.48, 8.9], [8.66, 0.47, 0.54], [1.52, 8.25, 9.53], [13.06, 1.8, 9.44], [0.84, 4.05, 4.28], [2.34, 10.33, 7.53], [5.49, 13.9, 0.16], [10.46, 0.67, 7.43], [1.0, 8.36, 13.05], [3.6, 2.15, 2.51], [3.11, 2.47, 7.67], [10.64, 13.58, 3.15], [3.85, 9.12, 0.75], [9.47, 6.42, 0.81], [9.74, 7.68, 11.73]], "S": [[13.19, 11.98, 6.27], [8.86, 4.32, 4.86], [9.92, 12.19, 4.73], [11.24, 2.12, 5.97], [0.37, 9.34, 11.17], [10.9, 1.25, 9.52], [2.68, 1.3, 9.6], [4.49, 3.77, 5.24], [6.11, 9.26, 4.0], [9.35, 4.24, 1.25], [2.1, 5.17, 2.81], [0.19, 9.63, 0.43], [13.85, 1.21, 0.71], [7.96, 7.43, 6.78], [12.99, 12.15, 9.78], [6.04, 8.84, 0.48], [3.24, 10.65, 5.48], [10.44, 1.14, 13.66], [1.8, 6.16, 10.03], [13.18, 3.99, 9.23], [8.92, 13.19, 10.97], [0.75, 12.34, 2.45], [13.75, 1.17, 11.41], [11.58, 6.5, 11.3], [3.2, 8.03, 13.18], [0.52, 9.06, 7.66], [12.99, 4.32, 3.53], [6.91, 1.74, 14.19], [8.29, 7.0, 13.3], [10.01, 11.23, 7.96], [0.35, 6.28, 13.5], [2.09, 12.5, 8.0], [9.03, 3.91, 11.85], [3.51, 9.24, 9.08], [14.08, 0.86, 7.68], [3.86, 6.98, 5.59], [12.38, 3.86, 13.54], [4.63, 0.62, 6.69], [3.19, 0.22, 1.12], [5.29, 0.69, 3.4], [2.76, 8.4, 2.57], [8.69, 7.52, 2.62], [8.9, 0.69, 2.74], [9.66, 4.49, 8.42], [3.62, 11.31, 0.7], [12.49, 0.4, 3.75], [5.42, 5.82, 2.2], [11.53, 7.24, 0.74], [11.49, 12.57, 1.32], [8.31, 7.42, 10.05]], "Te": [[6.43, 10.84, 8.86], [11.77, 7.86, 7.93], [4.95, 13.75, 11.8], [5.27, 4.04, 8.24], [6.27, 10.31, 11.55], [1.47, 1.51, 4.25], [7.9, 0.4, 7.58], [11.64, 7.92, 5.2], [5.55, 3.82, 11.0], [8.12, 12.17, 0.38], [2.32, 3.05, 13.03], [1.17, 12.89, 12.53], [0.59, 5.66, 6.37], [10.75, 10.02, 11.98]]}}, "density": {"method": "The volume that VASP's r²SCAN+rVV10 gave after the learned potential's quench.", "known_error": "It was about 4% under the measured density in 32 chalcogenide glasses and films.", "g_per_cm3": 3.44}, "thermal_conductivity": {"method": "Calculated by the harmonic theory of Allen and Feldman, in r²SCAN+rVV10 without spin, by our plane-wave PAW DFT code. That relaxed the cell's atoms again at its volume, to 0.003 eV/Å, and found its force constants by perturbation theory, at 300 eV and Γ. They were interpolated to 4×4×4 wavevectors, with the long-ranged forces of the Born charges. A mode's diffusivity sums its couplings to the others by the heat flux, and we gave that sum's delta function a Gaussian's standard deviation of 0.52 meV, which is four spacings of the lower half of the modes. The modes have Bose–Einstein statistics, and the structure is frozen at every temperature. Anharmonicity, the long free paths of sound waves, any electrons' heat and a film's interfaces are left out.", "known_error": "It usually reads low, and it failed its check on changes. For about 35 chalcogenide glasses and films at room temperature, it gave a median of about 0.75 of the measured value, and 0.6 to 1.15 for eight in ten. Most bulk selenides read about 0.7, as did Ge₂Sb₂Te₅, the best-measured film, while one laboratory's films and two Te-rich glasses mostly read high. It followed the changes among bulk Ge–Ga–Se glasses, but among like tellurides it did worse than assuming none. Other temperatures are unchecked, and many such glasses soften or crystallise below 600 K.", "at_300_k_w_per_m_k": 0.186, "along_x_y_and_z_at_300_k_w_per_m_k": [0.193, 0.175, 0.189], "by_temperature_w_per_m_k": {"100 K": 0.149, "150 K": 0.167, "200 K": 0.177, "250 K": 0.182, "300 K": 0.186, "400 K": 0.19, "500 K": 0.192, "600 K": 0.193}}, "dielectric_response": {"method": "Perturbation theory in r²SCAN+rVV10 by our DFT code, on one shifted k-point, with the ions' part from the harmonic modes at Γ. One soft mode can dominate that part in a cell.", "known_error": "These weren't checked against measurements, and defect levels in a quenched cell's gap can inflate them. In 99 chalcogenide cells the electronic constant was a median 6% above that of a method in VASP, and the static one 9%.", "electronic_dielectric_constant": 6.05, "static_dielectric_constant": 9.29, "mean_born_charges_e": {"Ge": 2.46, "S": -1.6, "Te": -0.6}}, "run_times": ["r²SCAN+rVV10 relaxation, perturbation theory with a field and Allen–Feldman sums in our DFT code (100 atoms): 711 s on 16 vCPUs (AMD EPYC)."]}